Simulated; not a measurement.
{"formula": "CaMoO3", "space_group": "P-1", "property": "band gap", "method": {"name": "HSE06, without phonons or spin–orbit coupling", "program": "dft", "known_error": "In our one test on a magnet of a 4d or 5d metal HSE06's gap was about 2 eV wider than the measured one, and in 44 magnetic insulators of 3d metals it missed by 0.7 eV on average."}, "notes": ["Whether the gap is direct is judged in the zone of the magnetic cell, which is twice as large as the crystal's primitive cell and folds its bands.", "An atomic sphere holds only a third to three quarters of a 4d or 5d ion's spin.", "The remaining notes are on the crystal's structure and ground state.", "The gap in r²SCAN+U may be too narrow, but a U on Mo or W can also open a gap in a crystal that is really a metal.", "r²SCAN+U can choose the wrong magnetic order, or give one to a crystal that really has none."], "caution": "Some of these results are doubtful; see the notes after them.", "structure": {"cell": {"a": 5.436, "b": 5.628, "c": 7.87, "alpha": 89.78, "beta": 89.83, "gamma": 88.64}, "sites": [["Ca", "2i", 0.004, 0.5478, 0.2513], ["Ca", "2i", 0.4813, 0.0569, 0.2499], ["Mo", "1a", 0, 0, 0], ["Mo", "1b", 0, 0, 0.5], ["Mo", "1e", 0.5, 0.5, 0], ["Mo", "1h", 0.5, 0.5, 0.5], ["O", "2i", 0.102, 0.0376, 0.7547], ["O", "2i", 0.1924, 0.2905, 0.0524], ["O", "2i", 0.195, 0.2906, 0.4503], ["O", "2i", 0.2871, 0.8069, 0.046], ["O", "2i", 0.2978, 0.7947, 0.4474], ["O", "2i", 0.4074, 0.5384, 0.7438]], "relaxed_in": "r²SCAN+U (U = 2.7 eV on Mo)", "starting_structure": "a calculated one from the Materials Project"}, "values": {"band_gap_eV": 1.39, "gap_type": "direct", "least_direct_gap_eV": 1.39, "sizes_of_the_largest_moments_within_atomic_spheres_μB": {"Mo": 1.5}}, "ground_state": {"method": "r²SCAN+U", "program": "dft", "energy_above_hull_meV_per_atom": 0, "band_gap_eV": 1.15, "magnetic_order": "antiferromagnetic"}, "notes_on_the_results": {"notes": ["HSE06 can hold up moments and open a false gap in a compound of a 4d or 5d metal that is really a metal, as many ruthenates and molybdates are."]}, "run_times": {"this_property": ["HSE06 single point with band energies, 2 runs (40 atoms, 16 k-points, bands at 1 k-point, spin-polarised): 94 s to 1.8 min each on 32 vCPUs (AMD EPYC).", "PBEsol+U single point, 2 runs (40 atoms, 8 k-points, spin-polarised): 17 to 32 s each on 4 vCPUs (AMD EPYC).", "PBEsol+U search for the lowest filling of the orbitals (40 atoms, 8 k-points, spin-polarised, light settings): 3.6 min on 4 vCPUs (AMD EPYC).", "Together these used 2.1 vCPU-hours."]}}